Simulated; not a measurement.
{"material": "amorphous C₅₀H₅₀ at 1.738 g/cm³", "nominal_atomic_percent": {"C": 50.0, "H": 50.0}, "how_its_cells_were_made": "Learned potentials (NEPs) cooled 6 melts of about 152 atoms (starting temperature 3800 to 4000 K) at 8.3 to 140 K/ps, at the stated density. Of several coolings of each, the amorphous one of lowest energy was annealed by the learned potential PET-MAD. The amorphous ones were 6 from NEP89. VASP, in r²SCAN+rVV10 without spin, then relaxed each glass's atoms at 0 K. Springs hindered gas molecules from forming while it was hot. The density is an input. So fast a quench leaves far more dangling bonds than a real film has, and the composition may really crystallise or unmix.", "remarks": ["Some of these results are doubtful; see the notes after them."], "cell": "Number 6 of 6. One cell's values scatter about the glass's.", "atoms_in_the_cell": {"C": 76, "H": 76}, "structure": {"method": "A learned potential's quench, last relaxed in r²SCAN+rVV10 by our DFT code.", "cubic_cell_side_angstrom": 9.814, "positions_angstrom": {"C": [[7.5, 2.16, 5.55], [5.65, 9.02, 2.85], [0.6, 5.29, 7.95], [4.92, 6.95, 3.89], [2.75, 7.71, 1.3], [8.55, 3.6, 2.1], [7.97, 0.85, 4.98], [1.37, 6.58, 7.98], [3.6, 2.52, 5.91], [4.97, 0.89, 6.97], [7.95, 4.64, 8.08], [9.36, 5.04, 0.25], [2.24, 2.98, 1.09], [2.36, 8.01, 4.74], [4.22, 7.55, 8.9], [3.76, 5.14, 9.54], [6.23, 8.63, 0.49], [2.84, 3.78, 2.04], [4.21, 7.65, 1.5], [0.53, 6.5, 4.73], [2.76, 6.7, 7.5], [0.19, 1.87, 0.07], [9.13, 0.86, 4.03], [0.9, 2.64, 1.14], [4.21, 5.66, 3.68], [8.0, 9.37, 5.71], [2.23, 8.95, 1.26], [0.82, 3.93, 3.2], [6.2, 9.63, 1.65], [3.45, 8.11, 7.73], [2.69, 5.71, 3.67], [9.25, 7.77, 2.56], [9.79, 8.0, 1.13], [6.99, 4.9, 4.27], [7.49, 3.06, 2.73], [7.83, 4.51, 6.54], [0.33, 0.33, 9.75], [7.74, 7.84, 2.37], [8.73, 9.59, 9.48], [4.77, 1.82, 7.92], [2.78, 5.98, 6.14], [7.21, 1.66, 2.6], [3.1, 0.31, 1.46], [7.76, 0.58, 3.43], [8.1, 7.6, 7.35], [8.16, 0.24, 8.13], [5.2, 1.5, 9.28], [3.9, 6.17, 8.47], [6.39, 3.93, 3.23], [8.29, 4.85, 1.29], [6.57, 5.0, 5.76], [6.62, 7.12, 7.34], [0.17, 3.2, 2.19], [0.54, 7.58, 8.2], [7.39, 7.71, 0.83], [8.14, 9.06, 7.01], [8.67, 8.08, 0.06], [5.57, 7.27, 5.12], [9.07, 5.6, 8.67], [2.09, 2.34, 5.81], [2.07, 6.51, 4.87], [4.01, 2.98, 7.33], [0.78, 9.28, 1.13], [2.98, 0.88, 2.86], [4.89, 7.88, 2.82], [6.39, 1.28, 1.58], [9.77, 6.53, 3.29], [4.88, 7.92, 0.35], [8.26, 3.12, 6.09], [5.88, 2.09, 0.48], [4.35, 1.19, 5.67], [6.17, 6.46, 6.07], [8.96, 7.2, 8.58], [1.58, 1.27, 6.75], [2.14, 4.37, 3.1], [7.11, 9.15, 2.83]], "H": [[5.74, 4.32, 5.96], [3.12, 3.22, 7.92], [4.21, 4.18, 9.32], [9.69, 4.05, 0.01], [3.24, 0.11, 3.57], [6.91, 5.89, 3.86], [1.99, 8.38, 3.79], [0.62, 7.19, 0.85], [4.13, 0.07, 1.3], [2.83, 1.03, 0.7], [3.89, 3.98, 1.88], [4.61, 3.9, 7.32], [0.06, 0.1, 4.18], [2.82, 8.97, 7.95], [1.12, 4.45, 8.42], [3.4, 8.28, 4.84], [4.23, 5.53, 0.63], [3.83, 5.9, 5.88], [6.44, 2.35, 5.46], [6.44, 9.1, 9.35], [4.99, 0.46, 9.45], [1.79, 8.51, 5.53], [1.82, 2.09, 4.79], [9.54, 1.83, 3.78], [0.19, 4.27, 4.01], [2.18, 6.81, 1.14], [8.05, 4.67, 4.28], [6.47, 6.49, 8.21], [1.89, 1.47, 7.78], [0.13, 7.34, 5.31], [4.49, 5.32, 2.7], [0.45, 4.99, 6.92], [1.98, 1.25, 3.07], [8.15, 0.28, 0.43], [1.01, 0.17, 8.92], [9.55, 8.62, 3.15], [8.69, 1.14, 7.81], [3.9, 3.27, 5.17], [2.46, 4.95, 6.33], [4.54, 4.91, 4.39], [3.69, 1.7, 3.0], [4.07, 8.36, 6.86], [2.71, 4.99, 9.78], [2.84, 2.68, 0.24], [5.58, 3.31, 3.61], [1.98, 0.29, 6.48], [2.45, 6.38, 2.84], [8.61, 5.16, 6.14], [8.23, 3.65, 8.46], [8.58, 7.08, 6.52], [5.53, 9.8, 7.14], [0.5, 1.18, 6.73], [3.66, 0.4, 5.4], [1.6, 3.29, 6.03], [7.32, 4.7, 0.79], [8.95, 5.84, 3.35], [8.14, 5.73, 1.9], [7.11, 6.68, 0.59], [0.52, 0.06, 2.01], [0.43, 5.5, 0.68], [5.61, 8.34, 5.34], [6.17, 3.13, 0.45], [7.25, 7.05, 2.92], [5.99, 7.99, 7.51], [7.14, 0.62, 8.28], [8.93, 2.08, 0.21], [5.06, 1.22, 4.83], [7.99, 8.52, 5.03], [9.32, 2.93, 6.2], [0.65, 6.05, 2.62], [6.97, 4.82, 8.53], [5.99, 4.51, 2.39], [0.45, 2.3, 8.91], [0.81, 8.61, 8.06], [4.69, 5.89, 7.73], [0.14, 5.6, 5.2]]}}, "density": {"method": "It's an input.", "g_per_cm3": 1.74}, "pressure": {"method": "The static pressure at that density, in r²SCAN+rVV10 by our DFT code.", "known_error": "It was within 1.5 GPa of VASP's in 19 films. It depends on the quench, and isn't a prediction of a deposited film's stress.", "gpa": 5.6}, "thermal_conductivity": {"method": "Calculated by the harmonic theory of Allen and Feldman, in r²SCAN+rVV10 without spin, by our plane-wave PAW DFT code. That relaxed the cell's atoms again at its volume, to 0.003 eV/Å, and found its force constants by perturbation theory, at 500 eV and the k-point (¼, ¼, ¼). They were interpolated to 4×4×4 wavevectors. The long-ranged forces of the Born charges are left out in this cell, where the filled and empty levels at that k-point, which may be a defect's, lie within 0.5 eV, and the levels there are smeared by 0.05 eV. A mode's diffusivity sums its couplings to the others by the heat flux, and we gave that sum's delta function a Gaussian's standard deviation of 2.4 meV, which is four spacings of the lower half of the modes. The modes have Bose–Einstein statistics, and the structure is frozen at every temperature. Anharmonicity, the long free paths of sound waves, any electrons' heat and a film's interfaces are left out.", "known_error": "It failed its check, and can read far too low. For 17 films of silicon nitride, silicon and carbon at room temperature, it gave a median 0.7 of the measured value, and 0.4 to 1.0 for eight in ten. It told them apart no better than one constant does. Hydrogenated silicon came out at a third of the measured value, and a bulk diamond-like carbon at under a tenth. Three carbon films read 0.8 to 1.5 at room temperature, and 0.4 to 0.9 at 100 K.", "at_300_k_w_per_m_k": 0.905, "along_x_y_and_z_at_300_k_w_per_m_k": [0.854, 0.897, 0.963], "by_temperature_w_per_m_k": {"100 K": 0.356, "150 K": 0.539, "200 K": 0.687, "250 K": 0.807, "300 K": 0.905, "400 K": 1.05, "500 K": 1.15, "600 K": 1.22}}, "notes_on_the_results": {"remarks": ["The cells together hold free molecules, which a real film might lose: 1 C2H6, 1 CH4."]}, "run_times": ["r²SCAN+rVV10 relaxation, perturbation theory and Allen–Feldman sums in our DFT code (152 atoms): 641 s on 16 vCPUs (AMD EPYC)."]}